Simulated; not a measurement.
{"formula": "Na2Ba2B10O17(OH)2", "space_group": "C2", "property": "Seebeck coefficient against doping and temperature", "of": {"carriers": "electrons"}, "method": {"name": "Boltzmann equation at a constant relaxation time, on HSE06's bands with spin–orbit coupling, as our own script fitted them to its levels and r²SCAN's", "program": "The DFT code and BoltzTraP2 26.3.1", "known_error": "In our only tests with gaps over 1 eV in r²SCAN, on three oxides and TiCoSb, whose gaps reach 2.2 eV, it fell short of all 14 measured coefficients, typically by a third. Our checks add no k-points between the lines that a note describes, so a value can occasionally be off by several times what they show, above all where many bands cross near an edge, as in a supercell."}, "notes": ["Each mass is that of one parabolic band with as many electrons and the same conductivity or Seebeck coefficient.", "The values without an axis are for grains of all orientations side by side. In so low a symmetry the axes are the conductivity's principal ones, which are found anew at each doping and temperature.", "While one sign of carrier conducts, the coefficient depends on how the relaxation time changes with energy, and not on its length. The second set of values has scattering in proportion to the density of states, which in doped crystals missed measurements by more, nearly always falling short, and sometimes had the wrong sign.", "The highest power factor is sought among the dopings of 10¹⁷ to 10²¹ per cm³ that give the coefficient the carriers' own sign, and leave the Fermi level within 0.5 eV of the gap.", "Doping only moves the Fermi level in the static crystal's bands, which is crude at 10²¹ per cm³. Phonon drag and polarons are left out, and whether the crystal can be so doped or so heated isn't calculated.", "The remaining notes are on the crystal's structure and ground state.", "The gap in r²SCAN is typically 20 to 30% too narrow, by our tests."], "values": {"net_doping_per_cm3": [1e+18, 1e+19, 1e+20, 1e+21], "seebeck_coefficient_microvolt_per_K": {"300 K": [-437, -244, -86, -18], "600 K": [-528, -331, -150, -36], "900 K": [-580, -383, -194, -53]}, "seebeck_coefficient_with_scattering_by_density_of_states_microvolt_per_K": {"300 K": [-390, -200, -56, -13], "600 K": [-477, -281, -105, -22], "900 K": [-527, -330, -144, -30]}, "seebeck_coefficient_by_axis_microvolt_per_K": {"best conducting": {"300 K": [-438, -245, -89, -22], "600 K": [-532, -336, -156, -44], "900 K": [-589, -392, -205, -64]}, "second": {"300 K": [-436, -242, -85, -21], "600 K": [-526, -329, -150, -40], "900 K": [-582, -384, -198, -56]}, "third": {"300 K": [-436, -243, -85, 7], "600 K": [-523, -326, -141, 7], "900 K": [-565, -367, -173, 1]}}, "conductivity_over_relaxation_time_1e18_per_ohm_m_s": {"300 K": [0.043, 0.43, 4.1, 27], "600 K": [0.041, 0.41, 3.9, 27], "900 K": [0.038, 0.38, 3.7, 26]}, "conductivity_over_relaxation_time_by_axis_1e18_per_ohm_m_s": {"best conducting": {"300 K": [0.05, 0.5, 4.9, 41], "600 K": [0.049, 0.49, 4.8, 41], "900 K": [0.047, 0.47, 4.6, 40]}, "second": {"300 K": [0.041, 0.41, 3.9, 29], "600 K": [0.039, 0.39, 3.7, 29], "900 K": [0.036, 0.36, 3.5, 28]}, "third": {"300 K": [0.037, 0.36, 3.4, 11], "600 K": [0.034, 0.34, 3.2, 11], "900 K": [0.031, 0.31, 2.8, 11]}}, "fermi_level_above_the_conduction_band_bottom_eV": {"300 K": [-0.07, 0.0, 0.11, 0.46], "600 K": [-0.19, -0.07, 0.09, 0.46], "900 K": [-0.33, -0.15, 0.06, 0.45]}, "conductivity_mass_in_electron_masses": {"300 K": [0.66, 0.66, 0.69, 1.0], "600 K": [0.69, 0.7, 0.72, 1.0], "900 K": [0.74, 0.74, 0.77, 1.1]}, "seebeck_mass_in_electron_masses": {"300 K": [0.64, 0.64, 0.65, 0.59], "600 K": [0.65, 0.65, 0.66, 0.6], "900 K": [0.65, 0.65, 0.66, 0.59]}, "highest_power_factor_over_relaxation_time_1e10_W_per_m_K2_s": {"300 K": 3.3, "600 K": 8.8, "900 K": 15}, "doping_at_that_power_factor_per_cm3": {"300 K": 5e+19, "600 K": 1e+20, "900 K": 2e+20}, "seebeck_coefficient_at_that_power_factor_microvolt_per_K": {"300 K": -131, "600 K": -140, "900 K": -152}, "gap_of_these_bands_eV": 6.62}, "structure": {"cell": {"a": 11.452, "b": 6.678, "c": 9.339, "beta": 93.68}, "sites": [["Na", "2a", 0, -0.0026, 0], ["Na", "2a", 0, 0.4821, 0], ["Ba", "4c", 0.1685, 0.1899, 0.3934], ["H", "4c", 0.2119, 0.8559, 0.828], ["B", "4c", 0.0325, 0.5194, 0.6735], ["B", "4c", 0.0521, 0.8854, 0.6365], ["B", "4c", 0.1173, 0.7515, 0.23], ["B", "4c", 0.1637, 0.2086, 0.7245], ["B", "4c", 0.2485, 0.2507, 0.9721], ["O", "2b", 0, 0.9582, 0.5], ["O", "4c", 0.0295, 0.9024, 0.2491], ["O", "4c", 0.066, 0.3236, 0.6517], ["O", "4c", 0.069, 0.5475, 0.2591], ["O", "4c", 0.0942, 0.6741, 0.6232], ["O", "4c", 0.1404, 0.7506, 0.0718], ["O", "4c", 0.1501, 0.2236, 0.8834], ["O", "4c", 0.1588, 0.001, 0.6759], ["O", "4c", 0.2257, 0.7962, 0.3131], ["O", "4c", 0.2285, 0.2788, 0.1146]], "relaxed_in": "r²SCAN", "starting_structure": "a measured one from the Crystallography Open Database"}, "ground_state": {"method": "r²SCAN", "program": "dft", "energy_above_hull_meV_per_atom": 0, "magnetic_order": "none"}, "notes_on_the_results": {"notes": ["The bands are r²SCAN's, corrected by a fit to HSE06's own levels at 37 k-points. Near the edges the fit misses a point that is left out of it by about 1 meV, on average.", "The bands have a gap of 6.62 eV, against a gap of 5.47 eV in r²SCAN with spin–orbit coupling.", "Within 0.3 eV of their bottom, the conduction bands have minima at Γ (one valley).", "The sums count the calculated bands' states within 1.2 eV of the band edges, with BoltzTraP2's limit on the Fermi function's argument (fd._FD_XMAX) set to 60. For the second set, our script finds the mean squared velocity at each energy in bins of 0.005 meV, on up to eight randomly shifted k-meshes.", "BoltzTraP2 interpolated the bands from 554 k-points that symmetry leaves distinct, and misses further points near the edges by about 1 meV. The crystal's lattice planes lie up to 9.3 Å apart, so each k-point near a band edge was put on a line of 16 across the zone, at right angles to those planes. As a check, the sums were repeated with lines of half as many, and with a Fourier series that is smoother from one line to the next, each time with other random shifts. That changes the given tables of Seebeck coefficients and conductivities by 1% or less, with a coefficient's size taken as at least 86 μV/K and at most 500."]}, "run_times": {"this_property": ["r²SCAN+SOC single point with band energies, 4 runs (35 atoms, 30 k-points): from 20 s (bands at 7 k-points) to 67 s (bands at 69 k-points) on 16 vCPUs, summing to 2.9 min.", "Gaussian-process model of a hybrid's correction to the bands, 3 runs: 1 to 2 s each on 4 vCPUs (Intel Xeon), summing to 5 s.", "HSE06+SOC single point with band energies, 4 runs (35 atoms, 16 k-points, light settings): from 1.8 min (bands at 6 k-points) to 3.7 min (bands at 9 k-points) on 32 vCPUs, summing to 10 min.", "r²SCAN+SOC single point with band energies, 6 runs (35 atoms, 30 k-points): from 69 s (bands at 77 k-points) to 5.2 min (bands at 78 k-points) on 16 vCPUs (Intel Xeon), summing to 17 min.", "BoltzTraP2, band interpolation and Boltzmann transport, 3 runs (35 atoms, 22 bands): from 34 s (282 irreducible k-points) to 38 s (554 irreducible k-points) on 4 vCPUs (AMD EPYC), summing to 1.8 min.", "BoltzTraP2, band interpolation and search for valleys (35 atoms, 22 bands, 96 irreducible k-points): 4 s on 4 vCPUs (AMD EPYC).", "Together these used 11 vCPU-hours."]}}